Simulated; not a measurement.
{"formula": "Se", "space_group": "C222_1", "property": "infrared spectrum", "method": {"name": "r²SCAN+rVV10, from the harmonic vibrations at Γ and the Born charges, with the response to a field in r²SCAN", "program": "dft", "known_error": "In our tests of r²SCAN on 200 measured infrared and Raman lines of 41 crystals, half of the frequencies were within 1.6% and nine in ten within 7%, soft ones worst, but no intensity was compared with a measurement."}, "notes": ["By symmetry, the optical modes are 3A, seen in Raman spectra alone; and 2B1 + 2B2 + 2B3, seen in both Raman and infrared spectra.", "Only a few kinds of bond are examined in naming a mode's motion, so it may also stretch others.", "The remaining notes are on the crystal's structure and ground state.", "The gap in r²SCAN+rVV10 is typically 20 to 30% too narrow, by our tests."], "caution": "The crystal's structure or ground state is in some doubt; see the notes after the results.", "structure": {"cell": {"a": 5.477, "b": 8.502, "c": 5.02}, "sites": [["Se", "8c", 0.1933, 0.1049, 0.1689]], "relaxed_in": "r²SCAN+rVV10", "starting_structure": "a calculated one from the Alexandria database"}, "values": {"infrared_active_lines": 6, "strongest_line_cm-1": 296, "its_intensity_km_per_mol": 6.19, "total_intensity_km_per_mol": 9.29, "highest_polar_longitudinal_frequency_cm-1": 298, "lines": [{"frequency_cm-1": 56, "symmetry": "B1 (∥ c)", "relative_intensity": 11, "raman_active": true}, {"frequency_cm-1": 84, "symmetry": "A", "relative_intensity": null, "raman_active": true}, {"frequency_cm-1": 105, "symmetry": "B3 (∥ a)", "relative_intensity": 6, "raman_active": true}, {"frequency_cm-1": 127, "symmetry": "B2 (∥ b)", "relative_intensity": 31, "raman_active": true}, {"frequency_cm-1": 139, "symmetry": "B1 (∥ c)", "relative_intensity": 0, "raman_active": true}, {"frequency_cm-1": 185, "symmetry": "A", "relative_intensity": null, "raman_active": true, "motion": "stretches Se–Se"}, {"frequency_cm-1": 213, "symmetry": "B3 (∥ a)", "relative_intensity": 1, "raman_active": true, "motion": "stretches Se–Se"}, {"frequency_cm-1": 277, "symmetry": "A", "relative_intensity": null, "raman_active": true, "motion": "stretches Se–Se"}, {"frequency_cm-1": 296, "symmetry": "B2 (∥ b)", "relative_intensity": 100, "raman_active": true, "motion": "stretches Se–Se"}]}, "ground_state": {"method": "r²SCAN+rVV10", "program": "dft", "energy_above_hull_meV_per_atom": 39, "magnetic_order": "none"}, "notes_on_the_results": {"notes": ["The lines are at their harmonic, transverse frequencies. Stability away from Γ wasn't calculated. Intensities are areas, averaged over directions and for a mole of the formula as it's written. A relative one has the largest as 100, and is null where symmetry forbids the line. Brackets give the direction of the field that is absorbed.", "The remaining notes are on the crystal's structure and ground state.", "The crystal's relaxation began in space group P2_1 with 4 atoms in the primitive cell, and ended within 0.03 Å of the higher symmetry of space group C222_1.", "Another structure of this formula, a measured one (COD 9008579) in space group P3_221, lies 39 meV per atom below the crystal."]}, "run_times": {"this_property": ["r²SCAN+rVV10 finite-difference Γ-point phonons with their ground state (4 atoms, 128 k-points): 20 s on 16 vCPUs (AMD EPYC).", "r²SCAN DFPT permittivity and Born charges with their ground state (4 atoms, 128 k-points, 336-point k-mesh for the density and further k-points of its own for the field's response): 75 s on 4 vCPUs (Intel Xeon).", "Together these used 10 vCPU-minutes."]}}